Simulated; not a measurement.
{"formula": "Cs3AgF6", "space_group": "I4/mmm", "property": "effective masses", "method": {"name": "r²SCAN without spin–orbit coupling or phonons, as the bare bands' conductivity masses, averaged over each edge's carriers at 300 K", "program": "The DFT code and BoltzTraP2 26.3.1", "known_error": "We have no test on the edges of a gap that may lie between d levels, whose masses depend strongly on the functional."}, "notes": ["A carrier's mass is the harmonic mean over directions.", "The distance to the next band is the least at one k-point, among the states within 0.1 eV of the edge.", "Coordinates of k are in the reciprocal axes of the conventional cell.", "The remaining notes are on the crystal's structure and ground state.", "In our tests on oxides and fluorides of Cu or Ag that is beyond divalent, the gap in r²SCAN was typically 45 to 65% narrower than HSE06's, which may itself be too wide."], "caution": "Some of these results are doubtful; see the notes after them.", "structure": {"cell": {"a": 6.286, "c": 11.143}, "sites": [["Cs", "2a", 0, 0, 0], ["Cs", "4d", 0, 0.5, 0.25], ["Ag", "2b", 0, 0, 0.5], ["F", "4e", 0, 0, 0.2599], ["F", "8j", 0.1942, 0.5, 0]], "relaxed_in": "r²SCAN", "starting_structure": "a calculated one, made by putting other elements into a structure from the Materials Project or the Crystallography Open Database and relaxing it with the learned potential PET-OMat"}, "values": {"electron_mass_mₑ": 1.0, "electron_masses_by_direction_mₑ": {"in the ab plane": 0.7, "along c": 8.2}, "electron_density_of_states_mass_mₑ": 1.4, "effective_density_of_conduction_states_at_300_K_per_cm3": 4.2e+19, "conduction_bottom_at": "zone-boundary point k = (0, 0, 1)", "distance_to_the_next_conduction_band_eV": 4.9, "hole_mass_mₑ": 2.0, "hole_masses_by_direction_mₑ": {"in the ab plane": 23, "along c": 0.71}, "hole_density_of_states_mass_mₑ": 7.9, "effective_density_of_valence_states_at_300_K_per_cm3": 5.5e+20, "valence_top_at": "zone-boundary point k = (0.5, 0.5, 0.5)", "distance_to_the_next_valence_band_eV": 0.35}, "ground_state": {"method": "r²SCAN", "program": "dft", "energy_above_hull_meV_per_atom": 23, "magnetic_order": "none"}, "notes_on_the_results": {"notes": ["The gap of these bands, 0.60 eV, is well under HSE06's with spin–orbit coupling, 2.07, so their edges may be other states than the real ones, or have other shapes."]}, "run_times": {"this_property": ["r²SCAN single point with band energies (10 atoms, 5×5×5 k-mesh, bands at 30 k-points): 9 s on 4 vCPUs (Intel Xeon).", "r²SCAN single point with band energies, 4 runs (10 atoms, 5×5×5 k-mesh): from 6 s (bands at 254 k-points) to 14 s (bands at 320 k-points) on 16 vCPUs, summing to 43 s.", "BoltzTraP2, band interpolation and Boltzmann transport (10 atoms, 4 bands, 434 irreducible k-points): 6 s on 4 vCPUs (AMD EPYC).", "Together these used 12 vCPU-minutes."]}}